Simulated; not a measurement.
{"formula": "Sr3N2", "space_group": "R-3c", "property": "effective masses", "method": {"name": "r²SCAN without spin–orbit coupling or phonons, as the bare bands' conductivity masses, averaged over each edge's carriers at 300 K", "program": "The DFT code and BoltzTraP2 26.3.1"}, "notes": ["A carrier's mass is the harmonic mean over directions.", "The distance to the next band is the least at one k-point, among the states within 0.1 eV of the edge.", "Coordinates of k are in the reciprocal axes of the conventional cell."], "caution": "Some of these results are doubtful; see the notes after them.", "values": {"electron_mass_mₑ": 0.26, "electron_masses_by_direction_mₑ": {"in the ab plane": 0.31, "along c": 0.2}, "electron_density_of_states_mass_mₑ": 0.25, "effective_density_of_conduction_states_at_300_K_per_cm3": 3.2e+18, "conduction_bottom_at": "Γ", "distance_to_the_next_conduction_band_eV": 2.1, "hole_mass_mₑ": 2.6, "hole_masses_by_direction_mₑ": {"in the ab plane": 2.5, "along c": 2.8}, "hole_density_of_states_mass_mₑ": 7.8, "effective_density_of_valence_states_at_300_K_per_cm3": 5.4e+20, "valence_top_at": "zone-boundary point k = (0, 0.5, 1)", "distance_to_the_next_valence_band_eV": 0.0}, "structure": {"cell": {"a": 6.627, "c": 17.766}, "sites": [["Sr", "18e", 0.299, 0, 0.25], ["N", "12c", 0, 0, 0.1461]], "relaxed_in": "r²SCAN", "starting_structure": "a calculated one from the Alexandria database"}, "ground_state": {"method": "r²SCAN", "program": "dft", "energy_above_hull_meV_per_atom": 37, "magnetic_order": "none"}, "notes_on_the_results": {"notes": ["The gap of these bands, 0.57 eV, is well under HSE06's with spin–orbit coupling, 1.01, so a light band's mass is probably too light.", "The remaining notes are on the crystal's structure and ground state.", "Another structure of this formula, one from the Materials Project in space group Ia-3, lies 17 meV per atom below the crystal.", "At its size, the gap in r²SCAN is typically 20 to 40% too narrow, by our tests, and can be under half the real one."], "on_the_method": {"known_error": "These bands' gap is far from HSE06's, which our tests don't cover, and a light band's mass can then be off by a factor of two or more."}}, "run_times": {"this_property": ["r²SCAN single point with band energies, 2 runs (10 atoms, 100 k-points): 8 s (bands at 40 k-points) and 9 s (bands at 41 k-points) on 4 vCPUs (AMD EPYC).", "r²SCAN single point with band energies, 4 runs (10 atoms, 100 k-points): from 9 s (bands at 320 k-points) to 14 s (bands at 253 k-points) on 16 vCPUs (AMD EPYC), summing to 45 s.", "BoltzTraP2, band interpolation and Boltzmann transport (10 atoms, 7 bands, 556 irreducible k-points): 42 s on 4 vCPUs (AMD EPYC).", "Together these used 16 vCPU-minutes."]}}